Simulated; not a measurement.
{"formula": "TiPd5Au4", "space_group": "C2/m", "property": "Mössbauer parameters", "of": {"nucleus": "197Au"}, "method": {"name": "r²SCAN", "program": "dft", "known_error": "Those of linear gold(I) were 11 to 38% too small, and those of square-planar gold(III) up to 1.9 mm/s off, most of all where the measured one is near zero."}, "notes": ["Spin–orbit coupling is left out, which can move the gradients at and beside Au. In our tests it moved some heavy elements' by next to nothing, and Bi's in Bi₂Se₃ by over half."], "values": {"sites": {"Au1": {"isomer_shift_mm_per_s": null, "quadrupole_splitting_mm_per_s": 0.91, "Vzz_1e21_V_per_m2": 8.47, "asymmetry": 0.3, "Vzz_axis": "along its bonds to Pd and Ti"}, "Au2": {"isomer_shift_mm_per_s": null, "quadrupole_splitting_mm_per_s": -0.65, "Vzz_1e21_V_per_m2": -6.14, "asymmetry": 0.17, "Vzz_axis": "at 37° to its shortest bond (to Pd)"}}}, "structure": {"cell": {"a": 14.522, "b": 3.947, "c": 5.63, "beta": 100.64}, "sites": [["Ti", "2a", 0, 0, 0], ["Pd", "2c", 0, 0, 0.5], ["Pd", "4i", 0.1995, 0, 0.6062], ["Pd", "4i", 0.4073, 0, 0.1872], ["Au", "4i", 0.1986, 0, 0.1029], ["Au", "4i", 0.4002, 0, 0.6887]], "relaxed_in": "r²SCAN", "starting_structure": "a calculated one from the Alexandria database"}, "ground_state": {"method": "r²SCAN", "program": "dft", "energy_above_hull_meV_per_atom": 44, "magnetic_order": "none"}, "notes_on_the_results": {"notes": ["The parameters are for atoms at rest. Velocities are for the γ ray of 77.3 keV. The splitting has the sign of eQVzz, for the ground level's tabulated quadrupole moment Q of +547 mb (Stone, IAEA, INDC(NDS)-0833, 2021). A site's number counts its element's sites in the structure's order.", "At Au1 the isomer shift comes out as +1.12 mm/s.", "At Au2 the isomer shift comes out as +1.87 mm/s.", "By Löwdin's projections in the DFT code, Au1's d orbitals hold 9.69 electrons, and dxy + dx²−y² − (dxz + dyz)/2 − dz² is +0.04, with z along the axis of Vzz; Au2's d orbitals hold 9.66 electrons, and dxy + dx²−y² − (dxz + dyz)/2 − dz² is −0.02, with z along the axis of Vzz. These counts move charge from anions to cations, so they compare only between sites with like neighbours, and to about 0.03 electron. A positive imbalance makes Vzz more positive, but uneven p orbitals, which aren't counted, often outweigh it.", "The isomer shift is against a source in Pt, from the density at the nucleus by a straight line that is fitted to the measured shifts of 12 sites. It misses those by nearly a fifth of their range, so the shift isn't given as a value."]}, "run_times": {"this_property": ["r²SCAN single point with electric field gradients (10 atoms, 2,880 k-points): 49 s on 16 vCPUs (Intel Xeon).", "r²SCAN single point with electric field gradients on a coarser k-mesh as a check (10 atoms, 1,200 k-points): 45 s on 16 vCPUs (Intel Xeon).", "r²SCAN single point (10 atoms, 588 k-points): 11 s on 16 vCPUs (AMD EPYC).", "Together these used 28 vCPU-minutes."]}}